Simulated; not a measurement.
{"formula": "YBi3Se6", "space_group": "P2_1/m", "property": "Bader charges", "method": {"name": "r²SCAN+rVV10, with Bader's analysis of the density", "program": "our DFT code", "known_error": "In our tests on over 100 crystals, our DFT code's and VASP's mean charges of an element differed by 0.01 e in the median, and by about 0.3 e at most, in perchlorates, where our DFT code's match a calculation with all the electrons."}, "notes": ["Sites are numbered by element in the order of the structure's list, and are given only where an element's atoms differ by 0.05 e or more.", "A Bader charge is not an oxidation state: in a salt it's usually smaller, and in an alloy it also counts how the atoms share the space.", "Our own script averages the atoms' charges, and gives any maximum of the density on a bond between two like atoms of a non-metal or metalloid to those atoms.", "The values leave out spin–orbit coupling.", "The remaining notes are on the crystal's structure and ground state.", "Without spin–orbit coupling, the gap in r²SCAN+rVV10 of a compound of Pb, Bi or Po can be far wider than the real one, as it is in PbTe and Bi₂Te₃.", "With spin–orbit coupling a gap in r²SCAN+rVV10 is usually too narrow, so it needn't be nearer the real one than the gap without."], "caution": "The crystal's structure or ground state is in some doubt; see the notes after the results.", "values": {"mean_charges_e": {"Y": 1.96, "Bi": 1.14, "Se": -0.9}, "charges_of_unlike_sites_e": {"Se1": -0.72, "Se2": -0.82, "Se3": -0.78, "Se4": -0.99, "Se5": -0.96, "Se6": -1.12}, "mean_basin_volumes_Å3": {"Y": 15.6, "Bi": 24.5, "Se": 32.3}}, "structure": {"cell": {"a": 12.107, "b": 4.078, "c": 11.996, "beta": 107.11}, "sites": [["Y", "2e", 0.187, 0.25, 0.0378], ["Bi", "2e", 0.337, 0.25, 0.4323], ["Bi", "2e", 0.5937, 0.25, 0.1497], ["Bi", "2e", 0.9767, 0.25, 0.6933], ["Se", "2e", 0.1198, 0.25, 0.4736], ["Se", "2e", 0.2459, 0.25, 0.8067], ["Se", "2e", 0.5828, 0.25, 0.404], ["Se", "2e", 0.6165, 0.25, 0.9263], ["Se", "2e", 0.7799, 0.25, 0.7656], ["Se", "2e", 0.9641, 0.25, 0.1033]], "relaxed_in": "r²SCAN+rVV10", "starting_structure": "a calculated one from the Alexandria database"}, "ground_state": {"method": "r²SCAN+rVV10", "program": "our DFT code", "energy_above_hull_meV_per_atom": 23, "magnetic_order": "none"}, "notes_on_the_results": {"notes": ["The remaining notes are on the crystal's structure and ground state.", "The ground state's band edges weren't searched for again with spin–orbit coupling, so its gap with that may be too wide."]}, "run_times": {"this_property": ["Our DFT code, r²SCAN+rVV10 single point with Bader charges (20 atoms, 72 k-points): 28 s on 16 vCPUs (AMD EPYC)."]}}